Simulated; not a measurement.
{"formula": "RbTlWS4", "space_group": "P2_1/m", "property": "Bader charges", "method": {"name": "r²SCAN+rVV10, with Bader's analysis of the density", "program": "our DFT code", "known_error": "In our tests on over 100 crystals, our DFT code's and VASP's mean charges of an element differed by 0.01 e in the median, and by about 0.3 e at most, in perchlorates, where our DFT code's match a calculation with all the electrons."}, "notes": ["Sites are numbered by element in the order of the structure's list, and are given only where an element's atoms differ by 0.05 e or more.", "A Bader charge is not an oxidation state: in a salt it's usually smaller, and in an alloy it also counts how the atoms share the space.", "Our own script averages the atoms' charges, and gives any maximum of the density on a bond between two like atoms of a non-metal or metalloid to those atoms.", "The values leave out spin–orbit coupling.", "The remaining notes are on the crystal's structure and ground state.", "The gap in r²SCAN+rVV10 is typically 20 to 30% too narrow, by our tests."], "caution": "The crystal's structure or ground state is in some doubt; see the notes after the results.", "values": {"mean_charges_e": {"Rb": 0.82, "Tl": 0.7, "W": 1.8, "S": -0.83}, "charges_of_unlike_sites_e": {"S1": -0.82, "S2": -0.89, "S3": -0.81}, "mean_basin_volumes_Å3": {"Rb": 26.6, "Tl": 32.6, "W": 15.0, "S": 33.2}}, "structure": {"cell": {"a": 6.803, "b": 6.903, "c": 9.358, "beta": 109.6}, "sites": [["Rb", "2e", 0.2028, 0.25, 0.0202], ["Tl", "2e", 0.3078, 0.25, 0.5807], ["W", "2e", 0.8194, 0.25, 0.2297], ["S", "2e", 0.5858, 0.25, 0.3434], ["S", "2e", 0.674, 0.25, 0.981], ["S", "4f", -0.0224, 0.0036, 0.6971]], "relaxed_in": "r²SCAN+rVV10", "starting_structure": "a calculated one from the Alexandria database"}, "ground_state": {"method": "r²SCAN+rVV10", "program": "our DFT code", "energy_above_hull_meV_per_atom": 19, "magnetic_order": "none"}, "notes_on_the_results": {"notes": ["The remaining notes are on the crystal's structure and ground state.", "The crystal's relaxation moved far from the starting structure."]}, "run_times": {"this_property": ["Our DFT code, r²SCAN+rVV10 single point with Bader charges (14 atoms, 96 k-points): 12 s on 16 vCPUs (AMD EPYC)."]}}